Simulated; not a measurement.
{"formula": "La6CuGa5", "space_group": "Cmmm", "property": "magnetic ground state among collinear orders", "method": {"name": "r²SCAN", "program": "dft", "known_error": "On metals with no moment on V to Ni or in an f shell in our tests, it told rightly whether a magnet has a net moment or is an antiferromagnet in 4 of 7, gave moments to 7 of 18 that have no magnetic order, and made weak magnets' moments several times too large. Its competing phases and elements may have used any of our builds. Put on one zero, their energies agreed within 0.13 meV per atom in nine of ten, but about one magnetic run in fifty ended in another state."}, "values": {"magnetic_order": "none", "kind_of_order_is_decided_in_this_method": true, "net_moment_μB_per_formula_unit": 0.0}, "structure": {"cell": {"a": 5.31, "b": 15.952, "c": 7.534}, "sites": [["La", "4k", 0, 0, 0.2461], ["La", "8n", 0, 0.3352, 0.2474], ["Cu", "2b", 0.5, 0, 0], ["Ga", "2c", 0.5, 0, 0.5], ["Ga", "4i", 0, 0.1644, 0], ["Ga", "4j", 0, 0.1669, 0.5]], "relaxed_in": "r²SCAN", "starting_structure": "a calculated one from the Alexandria database"}, "ground_state": {"method": "r²SCAN", "program": "dft", "energy_above_hull_meV_per_atom": 83}, "notes_on_the_results": {"notes": ["No lower state came from starting with parallel or opposed spins."]}}